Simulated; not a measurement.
{"formula": "CuI", "space_group": "F-43m", "property": "relaxed structure and ground state", "method": {"name": "rev-vdW-DF2", "program": "VASP 6.6.1", "in_general": "The crystal is relaxed with density functional theory in VASP, a plane-wave PAW code, using rev-vdW-DF2, a nonlocal van der Waals functional, with spin. DFT starts from a learned potential's guess (PET-MAD or PET-OMat) where that lies near the starting structure, and from the starting structure too where the guess goes far. A few collinear magnetic orders are tried wherever a moment survives, and the relaxation keeps the starting symmetry unless such an order lowers it. All this is at 0 K, for perfectly ordered crystals, without zero-point energy, spin–orbit coupling or a Hubbard U. VASP gives the energies, forces and stresses, and our own optimiser moves the atoms and the cell, with the stress corrected for the finite cutoff.", "caveats": ["Spin–orbit coupling, which is left out, may narrow this gap. In our tests on 207 iodides, pooled over methods from PBE and r²SCAN to hybrids and G₀W₀, it took 0.2 eV off the gap in the median, and up to 0.5."]}, "structure": {"cell": {"a": 6.034}, "sites": [["Cu", "4a", 0, 0, 0], ["I", "4c", 0.25, 0.25, 0.25]], "relaxed_in": "rev-vdW-DF2", "starting_structure": "a measured one from the Crystallography Open Database", "before_relaxation": {"space_group": "F-43m", "cell": {"a": 6.054}, "sites": [["Cu", "4a", 0, 0, 0], ["I", "4c", 0.25, 0.25, 0.25]]}}, "values": {"volume_Å3_per_atom": 27.46, "density_g_per_cm3": 5.76, "formation_energy_eV_per_atom": -0.133, "band_gap_eV": 1.1, "least_direct_gap_eV": 1.1, "magnetic_order": "none"}, "measured": ["Measured at an unlisted temperature: a = 6.054 Å (Hull and Keen, Physical Review B, 1994; COD 9013920). The relaxed volume is 1.0% smaller."], "notes_on_the_results": {"notes": ["Relaxed CuI: space group F-43m, 2 atoms in the primitive cell, 27.46 Å³ per atom, 5.76 g/cm³", "Neighbours: Cu has 4 I at 2.61 Å [CuI₄ tetrahedron]. I has 4 Cu at 2.61 Å.", "Formation energy: −0.133 eV per atom, from fcc Cu (space group Fm-3m) and solid I₂ (space group Cmce).", "Magnetism: no moments. No lower state came from starting with parallel or opposed spins.", "Band gap (rev-vdW-DF2): 1.10 eV, direct, at Γ. Spin–orbit coupling, which is left out, may narrow this gap. In our tests on 207 iodides, pooled over methods from PBE and r²SCAN to hybrids and G₀W₀, it took 0.2 eV off the gap in the median, and up to 0.5."]}, "run_times": {"this_calculation": ["VASP, rev-vdW-DF2 single point, 5 runs: from 6 s (2 atoms, 128 k-points, light settings) to 18 s (4 atoms, 64 k-points, spin-polarised, light settings) on 16 vCPUs, summing to 54 s.", "The learned potential PET-OMat, finite-difference Hessian to precondition DFT's relaxation (2 atoms): 10 s on 4 vCPUs (AMD EPYC).", "VASP, rev-vdW-DF2 relaxation (2 atoms, 5×5×5 k-mesh, 3 steps): 18 s on 16 vCPUs (AMD EPYC).", "VASP, rev-vdW-DF2 single point with band energies (2 atoms, 6×6×6 k-mesh, bands at 47 k-points): 18 s on 16 vCPUs (AMD EPYC).", "Together these used 25 vCPU-minutes."]}}